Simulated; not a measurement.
{"formula": "Cs4CdSb2Cl12", "space_group": "R-3m", "property": "electric field gradients and quadrupole couplings", "method": {"name": "r²SCAN+rVV10", "program": "dft", "known_error": "In our tests on 74 crystals, 83 quadrupole couplings of various elements lay typically 10% from the measured ones, and within 25% four times in five, though small ones can be far off."}, "notes": ["The gradients are for atoms at rest. Vzz is the tensor's principal value of largest size. A coupling is the size of eQVzz/h, for the isotope's tabulated quadrupole moment Q (Stone, IAEA, INDC(NDS)-0833, 2021). A site's number counts its element's sites in the structure's order.", "Spin–orbit coupling is left out, which can move the gradients at and beside Sb. In our tests it moved some heavy elements' by next to nothing, and Bi's in Bi₂Se₃ by over half.", "The remaining notes are on the crystal's structure and ground state.", "The gap of a halide in r²SCAN+rVV10 is typically 25 to 35% too narrow, by our tests."], "structure": {"cell": {"a": 7.505, "c": 36.646}, "sites": [["Cs", "6c", 0, 0, 0.1237], ["Cs", "6c", 0, 0, 0.3744], ["Cd", "3a", 0, 0, 0], ["Sb", "6c", 0, 0, 0.2446], ["Cl", "18h", 0.1601, 0.8399, 0.2071], ["Cl", "18h", 0.1621, 0.8379, 0.9586]], "relaxed_in": "r²SCAN+rVV10", "starting_structure": "a calculated one from the Open Quantum Materials Database"}, "values": {"sites": {"Cs1": {"Vzz_1e21_V_per_m2": -1.1, "asymmetry": 0.0, "isotope": "133Cs", "quadrupole_coupling_size_MHz": 0.091, "highest_NQR_line_MHz": 0.02}, "Cs2": {"Vzz_1e21_V_per_m2": 0.66, "asymmetry": 0.0, "isotope": "133Cs", "quadrupole_coupling_size_MHz": 0.055, "highest_NQR_line_MHz": 0.012}, "Cd": {"Vzz_1e21_V_per_m2": -0.72, "asymmetry": 0.0}, "Sb": {"Vzz_1e21_V_per_m2": -7.56, "asymmetry": 0.0, "isotope": "121Sb", "quadrupole_coupling_size_MHz": 99.3, "highest_NQR_line_MHz": 29.8}, "Cl1": {"Vzz_1e21_V_per_m2": 14.0, "asymmetry": 0.01, "Vzz_axis": "towards a neighbouring Sb", "isotope": "35Cl", "quadrupole_coupling_size_MHz": 27.6, "highest_NQR_line_MHz": 13.8}, "Cl2": {"Vzz_1e21_V_per_m2": 10.9, "asymmetry": 0.01, "Vzz_axis": "along its bonds to Cd and Sb", "isotope": "35Cl", "quadrupole_coupling_size_MHz": 21.6, "highest_NQR_line_MHz": 10.8}}}, "ground_state": {"method": "r²SCAN+rVV10", "program": "dft", "energy_above_hull_meV_per_atom": 0, "magnetic_order": "none"}, "notes_on_the_results": {"notes": ["By Löwdin's projections, Cl1's p orbital along the axis of Vzz holds 1.62 electrons, and the two across it 1.88 each on average; Cl2's p orbital along the axis of Vzz holds 1.75 electrons, and the two across it 1.90 each on average. These counts move charge from anions to cations, so they compare only between sites with like neighbours, and to about 0.03 electron. In our tests such counts followed large changes of a gradient, but not always those of about 10%."]}, "run_times": {"this_property": ["r²SCAN+rVV10 single point with electric field gradients (19 atoms, 64 k-points): 22 s on 4 vCPUs (AMD EPYC).", "r²SCAN+rVV10 single point (19 atoms, 64 k-points): 28 s on 4 vCPUs (AMD EPYC).", "Together these used 3.3 vCPU-minutes."]}}